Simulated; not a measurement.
{"material": "amorphous SiO₂/largely crystalline HfO₂ with an oxide layer of 75% Ca and 25% Sr", "family": "dipole layers between amorphous silica and largely crystalline hafnia", "design": {"dopant": "Sr", "codopant": "Ca", "share": 75}, "added_cations_1e14_per_cm2": {"Ca": 5.44, "Sr": 1.81}, "method": "Learned potentials made this structure. NEP89 quenched the two films, and PET-MAD relaxed them, and then, with every mass set to 25 u, melted the middle of the stack at 5000 K, held it at 3200 K for 4.5 ps, cooled it to 1400 K in 9 ps and then to 100 K, and relaxed it. r²SCAN at 500 eV (PAW, Γ point, dipole correction) then relaxed it for up to 12 steps, towards 0.12 eV/Å. Atoms tagged 0 stayed where the potentials put them, and those tagged 2 moved as one body. The undoped stacks' and crystalline oxides' values were calculated beforehand in the DFT code, with the same PAW files. A threshold shift is the vacuum step of a blank, which is the same stack with a layer of HfO₂, less this stack's.", "check_against_measurements": "This method missed its check: for six elements, differences between mean shifts were 0.32 V off, where 0.25 was allowed and predicting no change gives 0.44. That supports a large change's direction, and not its size. The other quantities are unchecked. No measured shift was compared for Ca. Measured with Sr alone, in other stacks: the most negative of five caps of unknown dose (Kirsch et al., Applied Physics Letters, 2008), whose shifts were 0.25 to 0.6 V in size (Sivasubramani et al., VLSI Symposium 2007).", "limits": "There is no silicon channel, gate metal or fixed charge, and the layer was put at the interface by hand. The potentials have no explicit long-range electrostatics. PET-MAD's energies favour large dipoles more than r²SCAN's do, so it probably exaggerates differences between layers. The slab's free faces can set its gap. The melt's height is fixed by an assumed volume for each oxide, which the added thickness mostly repeats.", "note": "This is one small glass. Its step scatters from glass to glass by 0.6 to 1.2 V, depending on the layer, so only the mean of many is a prediction. A state's shares are as the DFT code divides it among the atoms, and another division would give other shares.", "zero_of_the_shifts": "The blank only adds HfO₂ to HfO₂, which should shift nothing, yet its vacuum step lies 0.26 ± 0.05 V from that of the stack with no layer, for an unknown cause. So the zero of these shifts is unsure by about that much, and those from the blank were mostly more negative than the measured ones.", "threshold_shift_of_all_cells_V": {"mean": -0.994, "standard_error": 0.088, "cells": 128, "mean_from_the_stack_with_no_layer": -0.729}, "r2SCAN": {"vacuum_step_hafnia_less_silica_eV": -2.336, "slab_gap_eV": 2.761, "highest_filled_state_shares": {"O": 0.96, "Si": 0.02, "Hf": 0.0, "Ca": 0.02, "Sr": 0.01}, "lowest_empty_state_shares": {"O": 0.44, "Si": 0.0, "Hf": 0.56, "Ca": 0.0, "Sr": 0.0}, "threshold_shift_V": 1.569, "largest_force_left_eV_per_angstrom": 0.072, "dopants": {"Ca": {"effective_coordination_number": 4.8, "oxygen_bond_angstrom": 2.354, "share_of_its_oxygens_on_Si": 0.85, "share_of_its_oxygens_on_Hf": 0.33}, "Sr": {"effective_coordination_number": 5.31, "oxygen_bond_angstrom": 2.541, "share_of_its_oxygens_on_Si": 0.8, "share_of_its_oxygens_on_Hf": 0.2}}, "Si_O_Si_bridges": 37, "oxygens_on_one_Si": 22, "O_O_bonds": 0}, "structure_from_the_learned_potentials": {"cell_angstrom": [10.5, 10.5, 29.0], "elements": "O Si Si O O Si Si O O Si O O O O O O Si Si O O O O O Si O O O O O Si O O Si Si Si O O O O O Si O Si O O Si O Si O O O O O O Si Si Si O Si O Si O O O O O Si Si Si O O O O O Hf O O O O O Hf O Hf O Hf O O O O Hf O O O O O Hf O Hf Hf O Hf O O Hf Hf O O O O Hf O O Hf O O Hf Hf O Hf Hf O Hf Hf O O O Hf O O O O Hf O Hf O O Hf Hf O O O O O O Ca Ca Sr O Ca Ca O O Sr O Ca O O Ca O O", "tags": "1000100101101101111100110000111110100111001011001001100111001011001001112222122121212212112222211222212112121122122112121111112121122112221111111111111111111111", "positions_angstrom": [[2.505, 6.621, 10.628], [0.858, 0.258, 6.677], [0.683, 7.931, 6.329], [0.767, 7.976, 7.959], [6.968, 1.751, 10.394], [5.648, 7.048, 6.584], [1.409, 3.101, 6.742], [3.151, 4.436, 14.177], [6.904, 7.275, 5.531], [0.064, 6.352, 15.996], [1.036, 8.92, 14.938], [8.52, 2.298, 8.205], [6.558, 8.41, 13.112], [4.799, 0.89, 11.612], [2.857, 6.079, 8.049], [5.103, 6.225, 13.401], [3.902, 5.806, 14.449], [8.725, 4.16, 15.159], [9.726, 4.954, 16.205], [2.203, 9.124, 10.114], [10.346, 3.455, 6.484], [1.143, 9.414, 5.795], [5.932, 0.548, 14.398], [10.01, 1.703, 14.091], [4.306, 6.373, 5.928], [8.108, 4.556, 6.983], [7.948, 8.412, 7.616], [8.141, 2.042, 5.731], [6.646, 9.342, 9.639], [7.907, 2.798, 9.597], [2.879, 7.131, 14.341], [1.535, 8.292, 12.432], [5.534, 7.431, 12.312], [8.178, 8.204, 5.995], [5.296, 2.126, 10.712], [1.36, 10.481, 8.2], [1.685, 6.778, 5.801], [2.042, 1.896, 10.773], [4.291, 2.229, 9.386], [4.558, 5.793, 15.954], [8.206, 0.493, 6.285], [6.148, 6.028, 7.732], [9.613, 5.19, 10.226], [6.993, 0.261, 7.38], [0.286, 6.54, 14.326], [5.03, 0.22, 15.716], [1.627, 2.932, 8.329], [8.802, 3.104, 6.808], [10.138, 9.346, 10.017], [5.395, 8.51, 7.313], [6.852, 3.969, 9.234], [9.087, 3.597, 10.424], [6.339, 6.693, 11.155], [9.749, 0.4, 6.799], [2.838, 5.842, 6.455], [2.715, 2.711, 9.585], [1.372, 7.69, 13.95], [4.164, 8.241, 11.848], [6.639, 9.308, 8.048], [1.596, 1.596, 6.109], [2.682, 8.062, 11.251], [2.412, 4.269, 6.169], [5.351, 3.403, 11.686], [9.956, 1.048, 15.624], [9.667, 7.594, 5.806], [8.064, 9.692, 5.29], [2.185, 5.561, 9.475], [0.899, 9.18, 9.05], [7.376, 5.182, 8.3], [8.578, 5.919, 9.092], [9.268, 6.016, 11.514], [2.934, 4.265, 10.02], [4.591, 6.65, 21.898], [4.261, 8.399, 23.709], [3.112, 10.15, 23.283], [7.07, 4.9, 23.663], [3.918, 7.246, 18.144], [9.514, 8.402, 23.706], [7.112, 10.153, 21.704], [0.571, 4.621, 20.147], [0.449, 1.4, 22.177], [1.82, 8.485, 19.789], [5.705, 4.899, 22.185], [10.028, 10.035, 18.495], [3.115, 3.149, 23.281], [1.818, 4.905, 23.659], [0.75, 3.113, 18.098], [7.118, 6.644, 21.702], [5.835, 3.478, 17.865], [7.678, 0.998, 15.466], [4.588, 3.15, 21.89], [4.587, 10.152, 21.899], [9.84, 6.653, 21.894], [1.816, 1.4, 23.649], [9.513, 4.905, 23.71], [8.512, 10.046, 19.757], [8.217, 9.634, 15.861], [8.368, 6.65, 23.286], [5.704, 1.402, 22.188], [9.511, 1.396, 23.705], [8.367, 3.151, 23.292], [4.945, 9.11, 16.07], [1.863, 3.154, 21.697], [2.231, 3.578, 19.463], [4.726, 5.251, 17.872], [7.119, 3.15, 21.705], [3.76, 1.177, 16.002], [9.839, 3.154, 21.901], [0.422, 1.419, 20.133], [1.718, 10.408, 19.127], [9.833, 10.15, 21.888], [7.072, 8.4, 23.655], [9.875, 3.099, 19.45], [1.863, 10.147, 21.696], [1.868, 6.649, 21.697], [6.817, 3.161, 19.543], [10.224, 9.603, 16.458], [4.258, 1.404, 23.709], [5.407, 8.827, 18.176], [3.115, 6.649, 23.284], [2.855, 1.671, 19.338], [4.456, 1.718, 18.041], [3.32, 7.222, 20.057], [8.317, 1.782, 19.424], [5.961, 5.038, 20.05], [1.608, 9.989, 17.229], [0.454, 4.904, 22.182], [9.667, 7.591, 16.518], [1.82, 8.402, 23.654], [7.81, 5.236, 14.408], [5.199, 8.171, 20.141], [8.367, 10.149, 23.285], [7.069, 1.404, 23.664], [7.572, 6.429, 19.601], [6.493, 6.78, 17.96], [4.26, 4.896, 23.704], [0.453, 8.403, 22.178], [5.701, 8.401, 22.185], [6.069, 0.848, 16.873], [7.049, 9.731, 18.621], [5.547, 1.685, 19.906], [8.442, 4.602, 19.31], [8.634, 8.062, 19.986], [3.967, 10.156, 18.483], [8.215, 7.869, 10.332], [0.845, 0.231, 11.476], [3.335, 2.383, 12.928], [7.923, 2.959, 15.889], [6.664, 10.49, 12.193], [7.037, 4.86, 12.236], [1.506, 6.159, 16.647], [3.365, 5.259, 19.602], [1.593, 3.638, 15.916], [9.889, 3.344, 14.256], [7.316, 7.516, 15.169], [8.561, 1.138, 13.522], [0.564, 5.3, 9.497], [2.762, 8.179, 16.464], [0.881, 1.382, 13.364], [3.396, 3.596, 17.703]]}, "structure_after_r2SCAN": {"cell_angstrom": [10.5, 10.5, 29.0], "elements": "O Si Si O O Si Si O O Si O O O O O O Si Si O O O O O Si O O O O O Si O O Si Si Si O O O O O Si O Si O O Si O Si O O O O O O Si Si Si O Si O Si O O O O O Si Si Si O O O O O Hf O O O O O Hf O Hf O Hf O O O O Hf O O O O O Hf O Hf Hf O Hf O O Hf Hf O O O O Hf O O Hf O O Hf Hf O Hf Hf O Hf Hf O O O Hf O O O O Hf O Hf O O Hf Hf O O O O O O Ca Ca Sr O Ca Ca O O Sr O Ca O O Ca O O", "tags": "1000100101101101111100110000111110100111001011001001100111001011001001112222122121212212112222211222212112121122122112121111112121122112221111111111111111111111", "positions_angstrom": [[2.523, 6.647, 10.643], [0.858, 0.258, 6.677], [0.683, 7.931, 6.329], [0.767, 7.976, 7.959], [6.959, 1.774, 10.374], [5.648, 7.048, 6.584], [1.409, 3.101, 6.742], [3.142, 4.622, 14.134], [6.904, 7.275, 5.531], [0.028, 6.59, 15.92], [0.984, 9.122, 14.803], [8.52, 2.298, 8.205], [6.544, 8.505, 13.085], [4.758, 0.981, 11.551], [2.857, 6.079, 8.049], [5.07, 6.323, 13.291], [3.883, 6.002, 14.367], [8.704, 4.385, 15.07], [9.701, 5.182, 16.12], [2.243, 9.139, 10.036], [10.346, 3.455, 6.484], [1.143, 9.414, 5.795], [5.873, 0.834, 14.254], [9.969, 1.932, 13.958], [4.306, 6.373, 5.928], [8.108, 4.556, 6.983], [7.948, 8.412, 7.616], [8.141, 2.042, 5.731], [6.664, 9.364, 9.642], [7.918, 2.812, 9.595], [2.856, 7.319, 14.256], [1.545, 8.419, 12.34], [5.556, 7.526, 12.246], [8.178, 8.204, 5.995], [5.295, 2.203, 10.661], [1.36, 10.481, 8.2], [1.685, 6.778, 5.801], [2.094, 1.916, 10.745], [4.318, 2.31, 9.318], [4.557, 6.098, 15.855], [8.206, 0.493, 6.285], [6.148, 6.028, 7.732], [9.626, 5.2, 10.225], [6.993, 0.261, 7.38], [0.261, 6.721, 14.248], [4.949, 0.562, 15.566], [1.627, 2.932, 8.329], [8.802, 3.104, 6.808], [10.158, 9.356, 10.036], [5.395, 8.51, 7.313], [6.852, 3.969, 9.234], [9.102, 3.606, 10.419], [6.378, 6.781, 11.108], [9.749, 0.4, 6.799], [2.838, 5.842, 6.455], [2.735, 2.742, 9.554], [1.35, 7.86, 13.86], [4.193, 8.341, 11.772], [6.639, 9.308, 8.048], [1.596, 1.596, 6.109], [2.713, 8.117, 11.191], [2.412, 4.269, 6.169], [5.366, 3.481, 11.633], [9.914, 1.277, 15.494], [9.667, 7.594, 5.806], [8.064, 9.692, 5.29], [2.194, 5.588, 9.482], [0.899, 9.18, 9.05], [7.376, 5.182, 8.3], [8.585, 5.908, 9.088], [9.261, 6.031, 11.504], [2.928, 4.287, 10.034], [4.536, 7.062, 21.744], [4.206, 8.812, 23.555], [3.058, 10.562, 23.129], [7.015, 5.312, 23.508], [3.901, 7.612, 18.012], [9.459, 8.815, 23.552], [7.058, 10.566, 21.549], [0.523, 5.014, 19.99], [0.394, 1.812, 22.022], [1.786, 8.884, 19.653], [5.65, 5.311, 22.03], [9.983, 10.398, 18.343], [3.06, 3.562, 23.126], [1.763, 5.318, 23.505], [0.715, 3.47, 17.956], [7.064, 7.056, 21.547], [5.802, 3.838, 17.709], [7.627, 1.237, 15.328], [4.534, 3.562, 21.736], [4.532, 10.565, 21.744], [9.785, 7.066, 21.739], [1.761, 1.812, 23.495], [9.458, 5.318, 23.555], [8.476, 10.463, 19.625], [8.149, 9.886, 15.789], [8.314, 7.062, 23.132], [5.649, 1.814, 22.034], [9.456, 1.808, 23.55], [8.312, 3.563, 23.137], [4.828, 9.464, 15.936], [1.808, 3.566, 21.542], [2.176, 3.951, 19.327], [4.672, 5.596, 17.772], [7.064, 3.563, 21.551], [3.701, 1.56, 15.832], [9.784, 3.566, 21.747], [0.361, 1.828, 19.982], [1.651, 10.782, 18.954], [9.778, 10.562, 21.734], [7.017, 8.812, 23.501], [9.82, 3.513, 19.275], [1.808, 10.559, 21.542], [1.813, 7.062, 21.542], [6.765, 3.559, 19.395], [10.176, 9.858, 16.325], [4.203, 1.817, 23.555], [5.374, 9.23, 18.015], [3.06, 7.061, 23.13], [2.794, 2.04, 19.17], [4.407, 2.094, 17.894], [3.278, 7.611, 19.906], [8.263, 2.187, 19.287], [5.901, 5.453, 19.874], [1.567, 10.269, 17.074], [0.399, 5.316, 22.028], [9.608, 7.835, 16.393], [1.765, 8.814, 23.499], [7.777, 5.455, 14.337], [5.154, 8.573, 19.988], [8.312, 10.562, 23.131], [7.014, 1.816, 23.51], [7.532, 6.85, 19.443], [6.49, 7.212, 17.792], [4.205, 5.308, 23.55], [0.398, 8.816, 22.024], [5.646, 8.814, 22.03], [5.987, 1.158, 16.734], [6.997, 10.145, 18.523], [5.487, 2.1, 19.768], [8.383, 5.018, 19.176], [8.588, 8.478, 19.872], [3.916, 10.535, 18.345], [8.266, 7.893, 10.272], [0.886, 0.293, 11.445], [3.347, 2.542, 12.877], [7.91, 3.179, 15.799], [6.606, 10.534, 12.057], [7.035, 4.946, 12.174], [1.462, 6.443, 16.592], [3.304, 5.64, 19.49], [1.543, 3.872, 15.77], [9.849, 3.575, 14.141], [7.324, 7.687, 15.15], [8.517, 1.367, 13.401], [0.576, 5.33, 9.504], [2.728, 8.463, 16.324], [0.84, 1.589, 13.253], [3.355, 3.97, 17.583]]}, "run_times": ["melt and quench of 2 cells with the learned potential PET-MAD, 64 runs (160 atoms): 1,913 to 5,039 s each on 4 vCPUs (AMD EPYC, Intel Xeon).", "r²SCAN relaxation, 128 runs (160 atoms): 140 to 830 s each on 16 vCPUs (AMD EPYC, Intel Xeon).", "HSE06 single point, 4 runs (160 atoms): 437 to 638 s each on 16 vCPUs (AMD EPYC)."]}